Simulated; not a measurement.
{"formula": "Ag4Zn8Al", "space_group": "Pmm2", "property": "electric field gradients and quadrupole couplings", "method": {"name": "r²SCAN", "program": "dft", "known_error": "In our tests on 74 crystals, 83 quadrupole couplings of various elements lay typically 10% from the measured ones, and within 25% four times in five, though small ones can be far off."}, "notes": ["The gradients are for atoms at rest. Vzz is the tensor's principal value of largest size. A coupling is the size of eQVzz/h, for the isotope's tabulated quadrupole moment Q (Stone, IAEA, INDC(NDS)-0833, 2021). A site's number counts its element's sites in the structure's order."], "caution": "Some of these results are doubtful; see the notes after them.", "values": {"sites": {"Ag1": {"Vzz_1e21_V_per_m2": -2.85, "asymmetry": 0.98}, "Ag2": {"Vzz_1e21_V_per_m2": -1.99, "asymmetry": 0.39}, "Ag3": {"Vzz_1e21_V_per_m2": -1.77, "asymmetry": 0.55}, "Ag4": {"Vzz_1e21_V_per_m2": -4.82, "asymmetry": 0.92}, "Zn1": {"Vzz_1e21_V_per_m2": -1.24, "asymmetry": 0.47, "isotope": "67Zn", "quadrupole_coupling_size_MHz": 3.65, "highest_NQR_line_MHz": 1.05}, "Zn2": {"Vzz_1e21_V_per_m2": 2.57, "asymmetry": 0.76, "isotope": "67Zn", "quadrupole_coupling_size_MHz": 7.58, "highest_NQR_line_MHz": 2.09}, "Zn3": {"Vzz_1e21_V_per_m2": -2.81, "asymmetry": 0.82, "isotope": "67Zn", "quadrupole_coupling_size_MHz": 8.3, "highest_NQR_line_MHz": 2.26}, "Zn4": {"Vzz_1e21_V_per_m2": 3.03, "asymmetry": 0.61, "isotope": "67Zn", "quadrupole_coupling_size_MHz": 8.94, "highest_NQR_line_MHz": 2.52}, "Zn5": {"Vzz_1e21_V_per_m2": -1.82, "asymmetry": 0.36, "isotope": "67Zn", "quadrupole_coupling_size_MHz": 5.36, "highest_NQR_line_MHz": 1.57}, "Zn6": {"Vzz_1e21_V_per_m2": -0.96, "asymmetry": 0.22, "isotope": "67Zn", "quadrupole_coupling_size_MHz": 2.82, "highest_NQR_line_MHz": 0.838}, "Zn7": {"Vzz_1e21_V_per_m2": -1.46, "asymmetry": 0.23, "isotope": "67Zn", "quadrupole_coupling_size_MHz": 4.32, "highest_NQR_line_MHz": 1.28}, "Zn8": {"Vzz_1e21_V_per_m2": -1.4, "asymmetry": 0.19, "isotope": "67Zn", "quadrupole_coupling_size_MHz": 4.14, "highest_NQR_line_MHz": 1.23}, "Al": {"Vzz_1e21_V_per_m2": 1.64, "asymmetry": 0.09, "Vzz_axis": "along b", "isotope": "27Al", "quadrupole_coupling_size_MHz": 5.8, "highest_NQR_line_MHz": 1.74}}}, "structure": {"cell": {"a": 2.775, "b": 4.33, "c": 17.035}, "sites": [["Ag", "1a", 0, 0, 0], ["Ag", "1b", 0, 0.5, 0.1961], ["Ag", "1c", 0.5, 0, 0.4367], ["Ag", "1d", 0.5, 0.5, 0.6497], ["Zn", "1a", 0, 0, 0.2939], ["Zn", "1a", 0, 0, 0.5753], ["Zn", "1b", 0, 0.5, 0.4888], ["Zn", "1b", 0, 0.5, 0.8995], ["Zn", "1c", 0.5, 0, 0.1458], ["Zn", "1c", 0.5, 0, 0.8567], ["Zn", "1d", 0.5, 0.5, 0.0517], ["Zn", "1d", 0.5, 0.5, 0.3388], ["Al", "1a", 0, 0, 0.7268]], "relaxed_in": "r²SCAN", "starting_structure": "a calculated one from the Alexandria database"}, "ground_state": {"method": "r²SCAN", "program": "dft", "energy_above_hull_meV_per_atom": 54, "magnetic_order": "none"}, "notes_on_the_results": {"notes": ["By Löwdin's projections, Al's p orbital along the axis of Vzz holds 0.90 electrons, and the two across it 0.96 each on average. These counts move charge from anions to cations, so they compare only between sites with like neighbours, and to about 0.03 electron. In our tests an imbalance of under 0.2 electron followed the gradient poorly.", "At Ag1, Ag2, Ag3, Ag4, Zn1, Zn2, Zn3, Zn4, Zn5, Zn6, Zn7 and Zn8, a coarser mesh of k-points may change the gradient by up to a quarter, or by 0.04 × 10²¹ V/m² where it is small.", "Where the asymmetry is near 1, Vzz's sign and axis say little."]}, "run_times": {"this_property": ["r²SCAN single point with electric field gradients, 2 runs (13 atoms): 14 s (416 k-points) and 55 s (936 k-points) on 16 vCPUs.", "r²SCAN single point (13 atoms, 416 k-points): 24 s on 16 vCPUs (AMD EPYC).", "Together these used 25 vCPU-minutes."]}}